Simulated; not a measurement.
{"formula": "Sr2InTaO6", "space_group": "P2_1/c", "property": "point defect", "of": {"defect": "F on O's site", "site": ["O", "4e", 0.1913, 0.0158, 0.2606]}, "method": {"name": "HSE06 supercell at one k-point, with the atoms held where r²SCAN left them after a search in PBEsol, and corrected for its size", "program": "VASP 6.6.1, with our DFT code for the band gap and the permittivities, and pydefect 0.10.1 for the correction"}, "notes": ["A charge more negative than −1 would be unusual for this defect, and isn't counted. Its last electrons may be trapped on the host's atoms beside it.", "Only the nearest neighbours are listed, so longer bonds may be left out.", "In such a compound of Ta, HSE06's gap may be too wide as well as too narrow, and the levels' depths err with it.", "The remaining notes are on the crystal's structure and ground state.", "In a wide-gap oxide of Ti, V, Nb, Ta, Mo or W, the gap in r²SCAN is typically 0 to 15% below the measured edge of absorption, by our tests."], "caution": "Some of these results are doubtful; see the notes after them.", "structure": {"cell": {"a": 5.735, "b": 5.766, "c": 9.933, "beta": 125.19}, "sites": [["Sr", "4e", 0.2555, 0.0292, 0.7496], ["In", "2a", 0, 0, 0], ["Ta", "2d", 0.5, 0, 0.5], ["O", "4e", 0.1913, 0.0158, 0.2606], ["O", "4e", 0.2623, 0.7064, 0.0352], ["O", "4e", 0.3327, 0.2264, 0.0375]], "relaxed_in": "r²SCAN", "starting_structure": "a measured one from the Crystallography Open Database"}, "values": {"host_band_gap_eV": 5.84, "stable_charges": null, "transition_levels": [{"charges": "+1/-1", "above_valence_band_eV": null, "below_conduction_band_eV": null}]}, "ground_state": {"method": "r²SCAN", "program": "our DFT code", "energy_above_hull_meV_per_atom": 0, "magnetic_order": "none"}, "notes_on_the_results": {"notes": ["Charges from +1 to −3 were calculated, in a supercell of 80 atoms whose images lie 11.5 Å apart. There, at one mean-value k-point, away from Γ, VASP relaxed 22 defect structures with PBEsol, and then, with r²SCAN, the best at each charge that the defect held. A relaxation stops, often at its first step in the second functional, once it is predicted to gain under 4 meV more in the first or 8 meV in the second, and that gain is counted. One that runs out of steps may have up to 50 meV left. The size correction (after Kumagai and Oba) uses a static permittivity of 20 to 23 by axis. Of three sites it is on the one that is lowest at a charge of +1, by 0.00 and 0.03 eV in PBEsol. Its other charges were started only there, and on another site its levels may differ.", "VASP then ran HSE06 on six of the defect's structures and on the perfect cell, with the atoms held. Those are the states that were stable in r²SCAN or might become so, and the hybrid hasn't tested any other charge. The valence-band top is the perfect cell's highest level, moved by r²SCAN's step from its k-point to the true top, and the gap of 5.8 eV is HSE06's by our DFT code. These values leave out spin–orbit coupling, which narrows the ground state's gap by 0.03 eV.", "The study in r²SCAN has these doubts. At a charge of −3, but for the move of the conduction-band bottom to HSE06's, electrons are bound hardly more deeply than in the perfect crystal, if at all, and may lie on the host. So that charge isn't counted. By this method an electron also traps itself in the perfect crystal, by 0.45 eV, so no more than the rest of its depth binds it to the defect. Whether a charge more negative than −1 is stable isn't known, since that turns on an energy that this method can't give. The hybrid ran only on its structures, so a level beside a charge of −3 isn't settled here either.", "As the Fermi level rises through the gap, the defect's charge seems to go from +1 to −1, then −3. (+1/−1) isn't settled: at a charge of 0, the study in r²SCAN, with self-interaction taken out, traps its electron, and the hybrid binds it less than that study does, and by under 0.6 eV if at all, on a structure from that study. Whatever that state's energy, the charges +1 and −1 cross 4.96 eV above the valence-band top and 0.88 eV below the conduction-band bottom, so the donor level is at least that deep. The charge of −1 may not be stable at all, since the state at a charge of 0 may lie lower. (−1/−3) isn't settled, and came out 5.22 eV above the valence-band top and 0.63 eV below the conduction-band bottom. It takes more than one electron at once (negative U), and there the charge −2 lies 0.59 eV higher.", "Counting from the valence-band top, the study from r²SCAN's energies, in the same gap, has (+1/0) at 4.89 eV; (0/−1) at 5.06 eV; (−1/−3) at 5.21 eV. That study's energy at a charge of 0 isn't plain r²SCAN's, whose self-interaction tends to spread a carrier. The trapped electron's energy is taken from its orbital, as calculated in the same structure without that carrier. Not all of that study's levels are settled.", "At a charge of +1, it has 1 Ta at 2.21 Å, 1 In at 2.23 Å and 2 Sr at 2.53 to 2.71 Å, where O had 1 Ta at 1.99 Å, 1 In at 2.15 Å and 2 Sr at 2.52 to 2.66 Å. At a charge of −1, it has 1 Ta at 2.07 Å, 2 Sr at 2.35 to 2.46 Å and 1 O at 2.40 Å, where O had 1 Ta at 1.99 Å, 1 In at 2.15 Å and 2 Sr at 2.52 to 2.66 Å (of which 1 In is now 2.63 Å away), and lies 1.0 Å off the site. At a charge of −3, it has 1 Ta at 2.21 Å, 2 Sr at 2.34 to 2.41 Å, 4 O at 2.36 to 2.59 Å and 1 In at 2.44 Å, where O had 1 Ta at 1.99 Å, 1 In at 2.15 Å and 2 Sr at 2.52 to 2.66 Å, and lies 1.1 Å off the site, and one O atom has moved 1.8 Å towards the defect's site.", "With self-interaction taken out, the study in r²SCAN traps an electron 0.95 eV from the conduction-band bottom, at a charge of 0. Methods can differ by half an eV or more on such a carrier, even on one structure.", "These further numbers aren't settled. A state at a charge of 0 isn't counted, since a carrier is bound less than in r²SCAN with its self-interaction taken out. If it is counted, then by HSE06's own states, at +1, 0, −1, −2 and −3, the metastable (+1/0) lies 0.48 eV below the conduction-band bottom."], "on_the_method": {"known_error": "Twenty donors' levels were 0.13 eV from measured ones on average, but the eight deeper than 0.1 eV were 0.3 off and the worst 1.2."}}, "run_times": {"this_property": ["Our DFT code, r²SCAN single point (20 atoms, 36 k-points): 16 s on 4 vCPUs (Intel Xeon).", "Our DFT code, HSE06 single point with band energies (20 atoms, 24 k-points, bands at 6 k-points): 62 s on 16 vCPUs (AMD EPYC).", "Our DFT code, r²SCAN single point with band energies (20 atoms, 64 k-points, bands at 4 k-points): 21 s on 4 vCPUs (Intel Xeon).", "Our DFT code, r²SCAN DFPT Γ-point phonons, permittivity and Born charges with their ground state (20 atoms, 36 k-points, further k-points of its own for the field's response): 56 s on 16 vCPUs (AMD EPYC).", "pydefect, finite-size charge corrections, 33 runs: 1 to 3 s each on 4 vCPUs, summing to 68 s.", "Its runs, timed or not, include those on the perfect crystal, and the semilocal search for the defect's structures."]}}